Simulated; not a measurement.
{"material": "amorphous Nd₀.₆Sc₀.₄O₁.₀₉N₀.₂₇ on GaN", "family": "amorphous insulators on GaN and silicon carbide", "design": {"channel": "GaN", "host": "Nd", "guest": "Sc", "share": 0.4, "nitrogen": 0.2}, "what": "one periodic stack of amorphous Nd₀.₆Sc₀.₄O₁.₀₉N₀.₂₇ and GaN(0001), with two interfaces", "formula": "Ga120Nd27Sc18H18N135O54", "method": "Quenched from the melt with the learned potential PET-MAD, and partly relaxed in r²SCAN (our DFT code) with the channel's inner planes held. The barriers use this stack's line-up, HSE06 edges for the channel, and dielectric-dependent PBE0 edges for the vibrating glass. The channel is two mirrored halves, whose backs are capped with hydrogen and face each other across a gap.", "check_against_measurements": {"summary": "Barriers for holes were compared with 18 photoemission values from three groups, mostly of simple oxides on GaN. A change of insulator within one group's values was 0.63 eV off, against 1.03 eV for predicting no change, but among the metal oxides alone it was hardly better than predicting no change. Barriers for electrons failed the same check (1.6 eV off, no better than no change), and oxynitrides, the interface's own dipole and the other properties are unchecked.", "properties": {"barrier for holes": {"bar": "missed, with an error in a change of 0.63 eV, where 0.5 was allowed and predicting no change gives 1.03", "least_change_taken_as_resolved": "0.65 eV"}}, "failed": {"barrier for electrons": "an error in a change of 1.63 eV, against a bar of 0.50 and 1.60 for predicting no change"}}, "known_limit": "Against 12 measured cases on GaN and SiC, ten of this method's conduction edges were within about 0.8 eV, as often high as low. MgO's was about 3 eV too low, and that of an oxide of Al and Ti 1.5 eV too high. So a change in the barrier for electrons between insulators was no better than predicting none. Where our DFT code holds a lanthanide's 4f shell in the core, it uses pslibrary's PAW files with an added f projector. That projector was set by agreement with VASP, so a repeat in VASP isn't wholly independent.", "caveats": ["The learned potential treated Nd as La. DFT has Nd with its 4f shell in the core, so the edges leave out any 4f levels.", "By our own rule, a cell is partly crystallised if its cations' strongest Bragg peak is over half a perfect crystal's. Glassy ones have 0.15 to 0.4 of it, and some lie between.", "The hybrid's gaps of these glasses can miss those of real films by about 2 eV either way. Silica's is 9.9 eV against a measured 8.9 (Afanas'ev and Stesmans, 2000), and MgO's barriers on GaN are 2.3 eV for holes and 0.1 for electrons, against a measured 1.2 and 2.8 (Supardan and colleagues, 2019)."], "quench_ps": 13.8, "partly_crystallised": false, "strongest_bragg_peak_of_the_cations": 0.3, "barriers_ev": {"electrons": 1.184, "holes": -0.685}, "r2scan_gap_at_one_k_point_ev": 0.049, "largest_force_left_ev_angstrom": 0.156, "structure_from_learned_potential": {"lattice_angstrom": [[9.567, 5.524, 0.0], [-9.567, 5.524, 0.0], [0.0, 0.0, 48.872]], "sites_fractional": [["Ga", 0.0048, 0.4978, 0.5753], ["Ga", 0.1615, 0.8291, 0.5735], ["Ga", 0.997, 0.997, 0.5769], ["Ga", 0.1733, 0.3354, 0.5729], ["Ga", 0.3393, 0.6796, 0.5766], ["Ga", 0.3298, 0.1596, 0.5782], ["Ga", 0.4954, 0.5018, 0.5733], ["Ga", 0.6683, 0.8374, 0.5587], ["Ga", 0.4985, 0.0032, 0.5659], ["Ga", 0.6661, 0.3379, 0.5765], ["Ga", 0.8354, 0.6664, 0.5719], ["Ga", 0.827, 0.1626, 0.5739], ["N", 0.1677, 0.666, 0.5613], ["N", 0.329, 0.9971, 0.5608], ["N", 0.1667, 0.1631, 0.5622], ["N", 0.3344, 0.5096, 0.5609], ["N", 0.5, 0.8372, 0.5588], ["N", 0.4965, 0.332, 0.5627], ["N", 0.6659, 0.6664, 0.5594], ["N", 0.837, 0.0038, 0.5596], ["N", 0.6654, 0.1718, 0.5611], ["N", 0.8356, 0.4973, 0.5621], ["N", 0.9991, 0.8349, 0.5604], ["N", 0.9983, 0.3287, 0.562], ["Ga", 0.1663, 0.6661, 0.5213], ["Ga", 0.3298, 0.0003, 0.5201], ["Ga", 0.1674, 0.1661, 0.5218], ["Ga", 0.3332, 0.5013, 0.5209], ["Ga", 0.4948, 0.8317, 0.5179], ["Ga", 0.4988, 0.3317, 0.5219], ["Ga", 0.6664, 0.6612, 0.5188], ["Ga", 0.8404, 0.0063, 0.5191], ["Ga", 0.6688, 0.17, 0.52], ["Ga", 0.8342, 0.4987, 0.5213], ["Ga", 0.0003, 0.8344, 0.5207], ["Ga", 0.0009, 0.334, 0.5213], ["N", 0.0, 0.5, 0.5079], ["N", 0.1667, 0.8333, 0.5079], ["N", 0.0, 0.0, 0.5079], ["N", 0.1667, 0.3333, 0.5079], ["N", 0.3333, 0.6667, 0.5079], ["N", 0.3333, 0.1667, 0.5079], ["N", 0.5, 0.5, 0.5079], ["N", 0.6667, 0.8333, 0.5079], ["N", 0.5, 0.0, 0.5079], ["N", 0.6667, 0.3333, 0.5079], ["N", 0.8333, 0.6667, 0.5079], ["N", 0.8333, 0.1667, 0.5079], ["Ga", 0.0, 0.5, 0.4678], ["Ga", 0.1667, 0.8333, 0.4678], ["Ga", 0.0, 0.0, 0.4678], ["Ga", 0.1667, 0.3333, 0.4678], ["Ga", 0.3333, 0.6667, 0.4678], ["Ga", 0.3333, 0.1667, 0.4678], ["Ga", 0.5, 0.5, 0.4678], ["Ga", 0.6667, 0.8333, 0.4678], ["Ga", 0.5, 0.0, 0.4678], ["Ga", 0.6667, 0.3333, 0.4678], ["Ga", 0.8333, 0.6667, 0.4678], ["Ga", 0.8333, 0.1667, 0.4678], ["N", 0.1667, 0.6667, 0.4547], ["N", 0.3333, 1.0, 0.4547], ["N", 0.1667, 0.1667, 0.4547], ["N", 0.3333, 0.5, 0.4547], ["N", 0.5, 0.8333, 0.4547], ["N", 0.5, 0.3333, 0.4547], ["N", 0.6667, 0.6667, 0.4547], ["N", 0.8333, 1.0, 0.4547], ["N", 0.6667, 0.1667, 0.4547], ["N", 0.8333, 0.5, 0.4547], ["N", 0.0, 0.8333, 0.4547], ["N", 1.0, 0.3333, 0.4547], ["Ga", 0.1667, 0.6667, 0.4147], ["Ga", 0.3333, 1.0, 0.4147], ["Ga", 0.1667, 0.1667, 0.4147], ["Ga", 0.3333, 0.5, 0.4147], ["Ga", 0.5, 0.8333, 0.4147], ["Ga", 0.5, 0.3333, 0.4147], ["Ga", 0.6667, 0.6667, 0.4147], ["Ga", 0.8333, 1.0, 0.4147], ["Ga", 0.6667, 0.1667, 0.4147], ["Ga", 0.8333, 0.5, 0.4147], ["Ga", 0.0, 0.8333, 0.4147], ["Ga", 1.0, 0.3333, 0.4147], ["N", 0.0, 0.5, 0.4016], ["N", 0.1667, 0.8333, 0.4016], ["N", 0.0, 0.0, 0.4016], ["N", 0.1667, 0.3333, 0.4016], ["N", 0.3333, 0.6667, 0.4016], ["N", 0.3333, 0.1667, 0.4016], ["N", 0.5, 0.5, 0.4016], ["N", 0.6667, 0.8333, 0.4016], ["N", 0.5, 0.0, 0.4016], ["N", 0.6667, 0.3333, 0.4016], ["N", 0.8333, 0.6667, 0.4016], ["N", 0.8333, 0.1667, 0.4016], ["Ga", 0.0, 0.5, 0.3615], ["Ga", 0.1667, 0.8333, 0.3615], ["Ga", 0.0, 0.0, 0.3615], ["Ga", 0.1667, 0.3333, 0.3615], ["Ga", 0.3333, 0.6667, 0.3615], ["Ga", 0.3333, 0.1667, 0.3615], ["Ga", 0.5, 0.5, 0.3615], ["Ga", 0.6667, 0.8333, 0.3615], ["Ga", 0.5, 0.0, 0.3615], ["Ga", 0.6667, 0.3333, 0.3615], ["Ga", 0.8333, 0.6667, 0.3615], ["Ga", 0.8333, 0.1667, 0.3615], ["N", 0.1667, 0.6667, 0.3484], ["N", 0.3333, 1.0, 0.3484], ["N", 0.1667, 0.1667, 0.3484], ["N", 0.3333, 0.5, 0.3484], ["N", 0.5, 0.8333, 0.3484], ["N", 0.5, 0.3333, 0.3484], ["N", 0.6667, 0.6667, 0.3484], ["N", 0.8333, 1.0, 0.3484], ["N", 0.6667, 0.1667, 0.3484], ["N", 0.8333, 0.5, 0.3484], ["N", 0.0, 0.8333, 0.3484], ["N", 1.0, 0.3333, 0.3484], ["H", 0.3333, 1.0, 0.3276], ["H", 0.1667, 0.1667, 0.3276], ["H", 0.3333, 0.5, 0.3276], ["H", 0.5, 0.8333, 0.3276], ["H", 0.6667, 0.6667, 0.3276], ["H", 0.6667, 0.1667, 0.3276], ["H", 0.8333, 0.5, 0.3276], ["H", 0.0, 0.8333, 0.3276], ["H", 1.0, 0.3333, 0.3276], ["Ga", 0.0024, 0.4988, 0.9993], ["Ga", 0.1693, 0.8327, 0.0089], ["Ga", 0.9975, 0.0006, 0.9996], ["Ga", 0.1669, 0.335, 0.9986], ["Ga", 0.3335, 0.6631, 0.9993], ["Ga", 0.329, 0.1643, 1.0], ["Ga", 0.5055, 0.5067, 0.0017], ["Ga", 0.6685, 0.8325, 0.0092], ["Ga", 0.5047, 0.9979, 0.001], ["Ga", 0.6608, 0.3284, 0.0013], ["Ga", 0.8433, 0.6633, 0.9953], ["Ga", 0.8303, 0.1707, 0.9994], ["N", 0.1682, 0.6646, 0.0136], ["N", 0.3374, 0.0012, 0.0136], ["N", 0.1636, 0.1662, 0.0123], ["N", 0.3331, 0.4993, 0.0131], ["N", 0.4982, 0.8284, 0.0139], ["N", 0.495, 0.3329, 0.0131], ["N", 0.6793, 0.6697, 0.0136], ["N", 0.8338, 0.0037, 0.0132], ["N", 0.6649, 0.1645, 0.0143], ["N", 0.8335, 0.497, 0.0122], ["N", 0.0013, 0.8345, 0.0125], ["N", 0.0009, 0.3328, 0.0128], ["Ga", 0.1664, 0.6635, 0.0543], ["Ga", 0.3359, 0.0028, 0.0544], ["Ga", 0.1667, 0.1676, 0.0528], ["Ga", 0.3326, 0.4991, 0.0531], ["Ga", 0.4975, 0.8325, 0.0545], ["Ga", 0.4995, 0.3331, 0.0533], ["Ga", 0.6686, 0.6646, 0.0542], ["Ga", 0.8359, 0.0035, 0.0541], ["Ga", 0.6674, 0.1671, 0.0537], ["Ga", 0.8337, 0.4999, 0.0525], ["Ga", 0.9971, 0.8329, 0.0537], ["Ga", 0.0005, 0.3334, 0.0528], ["N", 0.0, 0.5, 0.0662], ["N", 0.1667, 0.8333, 0.0662], ["N", 0.0, 0.0, 0.0662], ["N", 0.1667, 0.3333, 0.0662], ["N", 0.3333, 0.6667, 0.0662], ["N", 0.3333, 0.1667, 0.0662], ["N", 0.5, 0.5, 0.0662], ["N", 0.6667, 0.8333, 0.0662], ["N", 0.5, 0.0, 0.0662], ["N", 0.6667, 0.3333, 0.0662], ["N", 0.8333, 0.6667, 0.0662], ["N", 0.8333, 0.1667, 0.0662], ["Ga", 0.0, 0.5, 0.1063], ["Ga", 0.1667, 0.8333, 0.1063], ["Ga", 0.0, 0.0, 0.1063], ["Ga", 0.1667, 0.3333, 0.1063], ["Ga", 0.3333, 0.6667, 0.1063], ["Ga", 0.3333, 0.1667, 0.1063], ["Ga", 0.5, 0.5, 0.1063], ["Ga", 0.6667, 0.8333, 0.1063], ["Ga", 0.5, 0.0, 0.1063], ["Ga", 0.6667, 0.3333, 0.1063], ["Ga", 0.8333, 0.6667, 0.1063], ["Ga", 0.8333, 0.1667, 0.1063], ["N", 0.1667, 0.6667, 0.1194], ["N", 0.3333, 1.0, 0.1194], ["N", 0.1667, 0.1667, 0.1194], ["N", 0.3333, 0.5, 0.1194], ["N", 0.5, 0.8333, 0.1194], ["N", 0.5, 0.3333, 0.1194], ["N", 0.6667, 0.6667, 0.1194], ["N", 0.8333, 1.0, 0.1194], ["N", 0.6667, 0.1667, 0.1194], ["N", 0.8333, 0.5, 0.1194], ["N", 0.0, 0.8333, 0.1194], ["N", 1.0, 0.3333, 0.1194], ["Ga", 0.1667, 0.6667, 0.1594], ["Ga", 0.3333, 1.0, 0.1594], ["Ga", 0.1667, 0.1667, 0.1594], ["Ga", 0.3333, 0.5, 0.1594], ["Ga", 0.5, 0.8333, 0.1594], ["Ga", 0.5, 0.3333, 0.1594], ["Ga", 0.6667, 0.6667, 0.1594], ["Ga", 0.8333, 1.0, 0.1594], ["Ga", 0.6667, 0.1667, 0.1594], ["Ga", 0.8333, 0.5, 0.1594], ["Ga", 0.0, 0.8333, 0.1594], ["Ga", 1.0, 0.3333, 0.1594], ["N", 0.0, 0.5, 0.1725], ["N", 0.1667, 0.8333, 0.1725], ["N", 0.0, 0.0, 0.1725], ["N", 0.1667, 0.3333, 0.1725], ["N", 0.3333, 0.6667, 0.1725], ["N", 0.3333, 0.1667, 0.1725], ["N", 0.5, 0.5, 0.1725], ["N", 0.6667, 0.8333, 0.1725], ["N", 0.5, 0.0, 0.1725], ["N", 0.6667, 0.3333, 0.1725], ["N", 0.8333, 0.6667, 0.1725], ["N", 0.8333, 0.1667, 0.1725], ["Ga", 0.0, 0.5, 0.2126], ["Ga", 0.1667, 0.8333, 0.2126], ["Ga", 0.0, 0.0, 0.2126], ["Ga", 0.1667, 0.3333, 0.2126], ["Ga", 0.3333, 0.6667, 0.2126], ["Ga", 0.3333, 0.1667, 0.2126], ["Ga", 0.5, 0.5, 0.2126], ["Ga", 0.6667, 0.8333, 0.2126], ["Ga", 0.5, 0.0, 0.2126], ["Ga", 0.6667, 0.3333, 0.2126], ["Ga", 0.8333, 0.6667, 0.2126], ["Ga", 0.8333, 0.1667, 0.2126], ["N", 0.1667, 0.6667, 0.2257], ["N", 0.3333, 1.0, 0.2257], ["N", 0.1667, 0.1667, 0.2257], ["N", 0.3333, 0.5, 0.2257], ["N", 0.5, 0.8333, 0.2257], ["N", 0.5, 0.3333, 0.2257], ["N", 0.6667, 0.6667, 0.2257], ["N", 0.8333, 1.0, 0.2257], ["N", 0.6667, 0.1667, 0.2257], ["N", 0.8333, 0.5, 0.2257], ["N", 0.0, 0.8333, 0.2257], ["N", 1.0, 0.3333, 0.2257], ["H", 0.3333, 1.0, 0.2465], ["H", 0.1667, 0.1667, 0.2465], ["H", 0.3333, 0.5, 0.2465], ["H", 0.5, 0.8333, 0.2465], ["H", 0.6667, 0.6667, 0.2465], ["H", 0.6667, 0.1667, 0.2465], ["H", 0.8333, 0.5, 0.2465], ["H", 0.0, 0.8333, 0.2465], ["H", 1.0, 0.3333, 0.2465], ["O", 0.8829, 0.8225, 0.9054], ["N", 0.272, 0.4186, 0.9032], ["Sc", 0.1748, 0.5137, 0.9356], ["Nd", 0.9487, 0.9814, 0.7603], ["O", 0.324, 0.9396, 0.9218], ["N", 0.9708, 0.6889, 0.8593], ["Nd", 0.9137, 0.1326, 0.8265], ["Sc", 0.655, 0.3995, 0.6921], ["Nd", 0.3008, 0.8007, 0.7639], ["Nd", 0.5547, 0.6667, 0.7525], ["Nd", 0.9027, 0.7799, 0.8167], ["O", 0.1609, 0.0405, 0.8997], ["Sc", 0.2216, 0.5323, 0.6276], ["O", 0.8137, 0.6666, 0.6095], ["O", 0.3455, 0.3148, 0.8359], ["N", 0.8712, 0.6694, 0.957], ["O", 0.6318, 0.303, 0.9641], ["N", 0.6392, 0.8856, 0.7151], ["O", 0.0209, 0.5045, 0.9617], ["Sc", 0.9938, 0.9739, 0.8778], ["O", 0.5669, 0.8187, 0.9169], ["Nd", 0.7113, 0.7463, 0.941], ["O", 0.9908, 0.3891, 0.9113], ["O", 0.0272, 0.4993, 0.6139], ["Nd", 0.1148, 0.6266, 0.6976], ["Nd", 0.0019, 0.1936, 0.6339], ["Nd", 0.8846, 0.4589, 0.8437], ["O", 0.3112, 0.137, 0.962], ["O", 0.6185, 0.4138, 0.7311], ["N", 0.733, 0.0273, 0.7247], ["O", 0.197, 0.3548, 0.6107], ["N", 0.3389, 0.139, 0.617], ["O", 0.9642, 0.1386, 0.8818], ["Nd", 0.4653, 0.7089, 0.6818], ["Nd", 0.2538, 0.3454, 0.6957], ["Nd", 0.8427, 0.9509, 0.6875], ["O", 0.5165, 0.2631, 0.9148], ["O", 0.4079, 0.9834, 0.7986], ["N", 0.4461, 0.7909, 0.8444], ["Nd", 0.9469, 0.629, 0.638], ["Sc", 0.5198, 0.9913, 0.7083], ["Nd", 0.6626, 0.1644, 0.6453], ["O", 0.339, 0.7852, 0.7135], ["O", 0.5024, 0.9814, 0.9638], ["O", 0.4893, 0.9508, 0.662], ["O", 0.2859, 0.1712, 0.7187], ["Sc", 0.4843, 0.3455, 0.6277], ["N", 0.1564, 0.8449, 0.666], ["Sc", 0.8323, 0.2299, 0.711], ["Sc", 0.7596, 0.6348, 0.877], ["O", 0.5129, 0.5268, 0.6111], ["O", 0.0562, 0.6095, 0.743], ["Nd", 0.2458, 0.4406, 0.8101], ["O", 0.8498, 0.1608, 0.6706], ["O", 0.9747, 0.989, 0.9615], ["O", 0.6081, 0.5763, 0.9073], ["O", 0.5008, 0.3683, 0.6673], ["Sc", 0.4978, 0.9949, 0.8341], ["Sc", 0.4668, 0.1229, 0.9439], ["O", 0.267, 0.6768, 0.9069], ["Nd", 0.6497, 0.0838, 0.7733], ["N", 0.3555, 0.0321, 0.8531], ["O", 0.0879, 0.918, 0.7826], ["N", 0.2266, 0.5292, 0.6685], ["Sc", 0.4505, 0.225, 0.744], ["Sc", 0.0929, 0.3487, 0.882], ["Nd", 0.8327, 0.5414, 0.7559], ["O", 0.6495, 0.2134, 0.693], ["O", 0.8588, 0.5133, 0.6811], ["O", 0.3218, 0.6641, 0.9618], ["O", 0.6596, 0.3385, 0.6151], ["Sc", 0.1449, 0.9929, 0.6333], ["Sc", 0.5866, 0.7745, 0.8172], ["Sc", 0.3173, 0.8611, 0.6372], ["O", 0.6858, 0.7633, 0.6617], ["O", 0.2297, 0.5524, 0.7728], ["O", 0.9903, 0.9208, 0.7161], ["Nd", 0.4002, 0.379, 0.9372], ["O", 0.0378, 0.0042, 0.8378], ["N", 0.6838, 0.6956, 0.8451], ["O", 0.8215, 0.5283, 0.8041], ["O", 0.6789, 0.4314, 0.8609], ["O", 0.53, 0.5545, 0.9654], ["N", 0.3699, 0.7297, 0.6149], ["O", 0.4274, 0.5431, 0.714], ["O", 0.1156, 0.0997, 0.668], ["Nd", 0.6849, 0.7701, 0.618], ["O", 0.447, 0.2736, 0.7829], ["O", 0.5241, 0.8309, 0.7763], ["N", 0.969, 0.9842, 0.6154], ["O", 0.1494, 0.8268, 0.6114], ["O", 0.703, 0.1422, 0.8232], ["Nd", 0.9701, 0.1676, 0.9352], ["O", 0.8243, 0.1766, 0.962], ["Sc", 0.0482, 0.3892, 0.7569], ["Nd", 0.0884, 0.8902, 0.9385], ["Nd", 0.8196, 0.4448, 0.938], ["Sc", 0.4118, 0.8244, 0.9355], ["O", 0.4935, 0.5824, 0.7985], ["Nd", 0.3784, 0.2186, 0.8776], ["Sc", 0.166, 0.9955, 0.696], ["O", 0.7907, 0.1305, 0.6111], ["O", 0.0525, 0.3327, 0.718], ["O", 0.7917, 0.9277, 0.8012], ["O", 0.0673, 0.3971, 0.8436], ["O", 0.8342, 0.3126, 0.7502], ["O", 0.7863, 0.7254, 0.7629], ["Nd", 0.2247, 0.8168, 0.8752], ["Nd", 0.5743, 0.4462, 0.8184], ["N", 0.0484, 0.2438, 0.7858], ["Nd", 0.269, 0.0873, 0.8098], ["Nd", 0.4614, 0.6544, 0.8828], ["N", 0.4709, 0.0526, 0.7431], ["O", 0.1715, 0.3433, 0.96]]}, "structure_after_r2scan": {"lattice_angstrom": [[9.567, 5.524, 0.0], [-9.567, 5.524, 0.0], [0.0, 0.0, 48.872]], "sites_fractional": [["Ga", 0.0057, 0.4995, 0.5756], ["Ga", 0.1663, 0.8322, 0.5735], ["Ga", 0.9959, 0.9935, 0.5774], ["Ga", 0.1696, 0.3326, 0.5731], ["Ga", 0.3406, 0.6768, 0.5765], ["Ga", 0.3284, 0.1583, 0.5776], ["Ga", 0.4946, 0.4985, 0.5734], ["Ga", 0.6663, 0.8386, 0.5607], ["Ga", 0.4975, 0.002, 0.5789], ["Ga", 0.666, 0.332, 0.5768], ["Ga", 0.8341, 0.6649, 0.5729], ["Ga", 0.8282, 0.1649, 0.5743], ["N", 0.1691, 0.666, 0.5613], ["N", 0.3325, 0.9986, 0.5611], ["N", 0.1639, 0.162, 0.5619], ["N", 0.3331, 0.505, 0.5609], ["N", 0.4993, 0.8382, 0.5597], ["N", 0.4986, 0.3319, 0.5625], ["N", 0.6655, 0.6669, 0.5601], ["N", 0.8371, 0.0035, 0.56], ["N", 0.664, 0.1675, 0.5617], ["N", 0.835, 0.4969, 0.5623], ["N", 0.9985, 0.8318, 0.5607], ["N", 0.9988, 0.3309, 0.5616], ["Ga", 0.1666, 0.6665, 0.5216], ["Ga", 0.3337, 0.0006, 0.5218], ["Ga", 0.1674, 0.1657, 0.5221], ["Ga", 0.333, 0.5011, 0.5213], ["Ga", 0.4943, 0.8341, 0.5199], ["Ga", 0.4993, 0.3312, 0.5222], ["Ga", 0.6664, 0.6626, 0.5196], ["Ga", 0.8395, 0.0056, 0.5198], ["Ga", 0.665, 0.1663, 0.522], ["Ga", 0.8335, 0.498, 0.5219], ["Ga", 0.0008, 0.8342, 0.5213], ["Ga", 0.0001, 0.3338, 0.5216], ["N", 0.0, 0.5, 0.5079], ["N", 0.1667, 0.8333, 0.5079], ["N", 0.0, 0.0, 0.5079], ["N", 0.1667, 0.3333, 0.5079], ["N", 0.3333, 0.6667, 0.5079], ["N", 0.3333, 0.1667, 0.5079], ["N", 0.5, 0.5, 0.5079], ["N", 0.6667, 0.8333, 0.5079], ["N", 0.5, 0.0, 0.5079], ["N", 0.6667, 0.3333, 0.5079], ["N", 0.8333, 0.6667, 0.5079], ["N", 0.8333, 0.1667, 0.5079], ["Ga", 0.0, 0.5, 0.4678], ["Ga", 0.1667, 0.8333, 0.4678], ["Ga", 0.0, 0.0, 0.4678], ["Ga", 0.1667, 0.3333, 0.4678], ["Ga", 0.3333, 0.6667, 0.4678], ["Ga", 0.3333, 0.1667, 0.4678], ["Ga", 0.5, 0.5, 0.4678], ["Ga", 0.6667, 0.8333, 0.4678], ["Ga", 0.5, 0.0, 0.4678], ["Ga", 0.6667, 0.3333, 0.4678], ["Ga", 0.8333, 0.6667, 0.4678], ["Ga", 0.8333, 0.1667, 0.4678], ["N", 0.1667, 0.6667, 0.4547], ["N", 0.3333, 1.0, 0.4547], ["N", 0.1667, 0.1667, 0.4547], ["N", 0.3333, 0.5, 0.4547], ["N", 0.5, 0.8333, 0.4547], ["N", 0.5, 0.3333, 0.4547], ["N", 0.6667, 0.6667, 0.4547], ["N", 0.8333, 1.0, 0.4547], ["N", 0.6667, 0.1667, 0.4547], ["N", 0.8333, 0.5, 0.4547], ["N", 0.0, 0.8333, 0.4547], ["N", 1.0, 0.3333, 0.4547], ["Ga", 0.1667, 0.6667, 0.4147], ["Ga", 0.3333, 1.0, 0.4147], ["Ga", 0.1667, 0.1667, 0.4147], ["Ga", 0.3333, 0.5, 0.4147], ["Ga", 0.5, 0.8333, 0.4147], ["Ga", 0.5, 0.3333, 0.4147], ["Ga", 0.6667, 0.6667, 0.4147], ["Ga", 0.8333, 1.0, 0.4147], ["Ga", 0.6667, 0.1667, 0.4147], ["Ga", 0.8333, 0.5, 0.4147], ["Ga", 0.0, 0.8333, 0.4147], ["Ga", 1.0, 0.3333, 0.4147], ["N", 0.0, 0.5, 0.4016], ["N", 0.1667, 0.8333, 0.4016], ["N", 0.0, 0.0, 0.4016], ["N", 0.1667, 0.3333, 0.4016], ["N", 0.3333, 0.6667, 0.4016], ["N", 0.3333, 0.1667, 0.4016], ["N", 0.5, 0.5, 0.4016], ["N", 0.6667, 0.8333, 0.4016], ["N", 0.5, 0.0, 0.4016], ["N", 0.6667, 0.3333, 0.4016], ["N", 0.8333, 0.6667, 0.4016], ["N", 0.8333, 0.1667, 0.4016], ["Ga", 0.0, 0.5, 0.3615], ["Ga", 0.1667, 0.8333, 0.3615], ["Ga", 0.0, 0.0, 0.3615], ["Ga", 0.1667, 0.3333, 0.3615], ["Ga", 0.3333, 0.6667, 0.3615], ["Ga", 0.3333, 0.1667, 0.3615], ["Ga", 0.5, 0.5, 0.3615], ["Ga", 0.6667, 0.8333, 0.3615], ["Ga", 0.5, 0.0, 0.3615], ["Ga", 0.6667, 0.3333, 0.3615], ["Ga", 0.8333, 0.6667, 0.3615], ["Ga", 0.8333, 0.1667, 0.3615], ["N", 0.1667, 0.6667, 0.3484], ["N", 0.3333, 1.0, 0.3484], ["N", 0.1667, 0.1667, 0.3484], ["N", 0.3333, 0.5, 0.3484], ["N", 0.5, 0.8333, 0.3484], ["N", 0.5, 0.3333, 0.3484], ["N", 0.6667, 0.6667, 0.3484], ["N", 0.8333, 1.0, 0.3484], ["N", 0.6667, 0.1667, 0.3484], ["N", 0.8333, 0.5, 0.3484], ["N", 0.0, 0.8333, 0.3484], ["N", 1.0, 0.3333, 0.3484], ["H", 0.3333, 1.0, 0.3276], ["H", 0.1667, 0.1667, 0.3276], ["H", 0.3333, 0.5, 0.3276], ["H", 0.5, 0.8333, 0.3276], ["H", 0.6667, 0.6667, 0.3276], ["H", 0.6667, 0.1667, 0.3276], ["H", 0.8333, 0.5, 0.3276], ["H", 0.0, 0.8333, 0.3276], ["H", 1.0, 0.3333, 0.3276], ["Ga", 0.006, 0.5007, 0.9994], ["Ga", 0.1683, 0.8331, 0.0025], ["Ga", 0.9967, 0.9987, 0.9991], ["Ga", 0.1677, 0.3347, 0.9982], ["Ga", 0.3324, 0.6627, 0.999], ["Ga", 0.3284, 0.1652, 0.9996], ["Ga", 0.5041, 0.5054, 0.0007], ["Ga", 0.668, 0.8328, 0.0081], ["Ga", 0.5037, 0.9982, 0.0001], ["Ga", 0.6576, 0.3266, 0.9999], ["Ga", 0.8433, 0.6617, 0.9947], ["Ga", 0.8309, 0.1747, 0.9987], ["N", 0.1697, 0.6675, 0.0136], ["N", 0.3367, 0.0016, 0.0131], ["N", 0.1624, 0.1654, 0.0124], ["N", 0.3332, 0.4991, 0.013], ["N", 0.4979, 0.8289, 0.0136], ["N", 0.495, 0.3334, 0.0132], ["N", 0.6773, 0.6691, 0.0131], ["N", 0.8333, 0.0055, 0.0126], ["N", 0.6645, 0.1647, 0.0139], ["N", 0.8327, 0.494, 0.0118], ["N", 0.9995, 0.8335, 0.0126], ["N", 0.0027, 0.3335, 0.013], ["Ga", 0.1666, 0.6659, 0.0534], ["Ga", 0.3341, 0.001, 0.0532], ["Ga", 0.1664, 0.1673, 0.0525], ["Ga", 0.3325, 0.4992, 0.0527], ["Ga", 0.4974, 0.8326, 0.0539], ["Ga", 0.4993, 0.3329, 0.0529], ["Ga", 0.6688, 0.6647, 0.0535], ["Ga", 0.8359, 0.0036, 0.0535], ["Ga", 0.6669, 0.167, 0.0531], ["Ga", 0.8333, 0.4993, 0.052], ["Ga", 0.9988, 0.8328, 0.0527], ["Ga", 0.001, 0.3338, 0.0526], ["N", 0.0, 0.5, 0.0662], ["N", 0.1667, 0.8333, 0.0662], ["N", 0.0, 0.0, 0.0662], ["N", 0.1667, 0.3333, 0.0662], ["N", 0.3333, 0.6667, 0.0662], ["N", 0.3333, 0.1667, 0.0662], ["N", 0.5, 0.5, 0.0662], ["N", 0.6667, 0.8333, 0.0662], ["N", 0.5, 0.0, 0.0662], ["N", 0.6667, 0.3333, 0.0662], ["N", 0.8333, 0.6667, 0.0662], ["N", 0.8333, 0.1667, 0.0662], ["Ga", 0.0, 0.5, 0.1063], ["Ga", 0.1667, 0.8333, 0.1063], ["Ga", 0.0, 0.0, 0.1063], ["Ga", 0.1667, 0.3333, 0.1063], ["Ga", 0.3333, 0.6667, 0.1063], ["Ga", 0.3333, 0.1667, 0.1063], ["Ga", 0.5, 0.5, 0.1063], ["Ga", 0.6667, 0.8333, 0.1063], ["Ga", 0.5, 0.0, 0.1063], ["Ga", 0.6667, 0.3333, 0.1063], ["Ga", 0.8333, 0.6667, 0.1063], ["Ga", 0.8333, 0.1667, 0.1063], ["N", 0.1667, 0.6667, 0.1194], ["N", 0.3333, 1.0, 0.1194], ["N", 0.1667, 0.1667, 0.1194], ["N", 0.3333, 0.5, 0.1194], ["N", 0.5, 0.8333, 0.1194], ["N", 0.5, 0.3333, 0.1194], ["N", 0.6667, 0.6667, 0.1194], ["N", 0.8333, 1.0, 0.1194], ["N", 0.6667, 0.1667, 0.1194], ["N", 0.8333, 0.5, 0.1194], ["N", 0.0, 0.8333, 0.1194], ["N", 1.0, 0.3333, 0.1194], ["Ga", 0.1667, 0.6667, 0.1594], ["Ga", 0.3333, 1.0, 0.1594], ["Ga", 0.1667, 0.1667, 0.1594], ["Ga", 0.3333, 0.5, 0.1594], ["Ga", 0.5, 0.8333, 0.1594], ["Ga", 0.5, 0.3333, 0.1594], ["Ga", 0.6667, 0.6667, 0.1594], ["Ga", 0.8333, 1.0, 0.1594], ["Ga", 0.6667, 0.1667, 0.1594], ["Ga", 0.8333, 0.5, 0.1594], ["Ga", 0.0, 0.8333, 0.1594], ["Ga", 1.0, 0.3333, 0.1594], ["N", 0.0, 0.5, 0.1725], ["N", 0.1667, 0.8333, 0.1725], ["N", 0.0, 0.0, 0.1725], ["N", 0.1667, 0.3333, 0.1725], ["N", 0.3333, 0.6667, 0.1725], ["N", 0.3333, 0.1667, 0.1725], ["N", 0.5, 0.5, 0.1725], ["N", 0.6667, 0.8333, 0.1725], ["N", 0.5, 0.0, 0.1725], ["N", 0.6667, 0.3333, 0.1725], ["N", 0.8333, 0.6667, 0.1725], ["N", 0.8333, 0.1667, 0.1725], ["Ga", 0.0, 0.5, 0.2126], ["Ga", 0.1667, 0.8333, 0.2126], ["Ga", 0.0, 0.0, 0.2126], ["Ga", 0.1667, 0.3333, 0.2126], ["Ga", 0.3333, 0.6667, 0.2126], ["Ga", 0.3333, 0.1667, 0.2126], ["Ga", 0.5, 0.5, 0.2126], ["Ga", 0.6667, 0.8333, 0.2126], ["Ga", 0.5, 0.0, 0.2126], ["Ga", 0.6667, 0.3333, 0.2126], ["Ga", 0.8333, 0.6667, 0.2126], ["Ga", 0.8333, 0.1667, 0.2126], ["N", 0.1667, 0.6667, 0.2257], ["N", 0.3333, 1.0, 0.2257], ["N", 0.1667, 0.1667, 0.2257], ["N", 0.3333, 0.5, 0.2257], ["N", 0.5, 0.8333, 0.2257], ["N", 0.5, 0.3333, 0.2257], ["N", 0.6667, 0.6667, 0.2257], ["N", 0.8333, 1.0, 0.2257], ["N", 0.6667, 0.1667, 0.2257], ["N", 0.8333, 0.5, 0.2257], ["N", 0.0, 0.8333, 0.2257], ["N", 1.0, 0.3333, 0.2257], ["H", 0.3333, 1.0, 0.2465], ["H", 0.1667, 0.1667, 0.2465], ["H", 0.3333, 0.5, 0.2465], ["H", 0.5, 0.8333, 0.2465], ["H", 0.6667, 0.6667, 0.2465], ["H", 0.6667, 0.1667, 0.2465], ["H", 0.8333, 0.5, 0.2465], ["H", 0.0, 0.8333, 0.2465], ["H", 1.0, 0.3333, 0.2465], ["O", 0.8738, 0.8019, 0.9052], ["N", 0.2612, 0.4097, 0.903], ["Sc", 0.1796, 0.5107, 0.9343], ["Nd", 0.9489, 0.9728, 0.7596], ["O", 0.3025, 0.9221, 0.9255], ["N", 0.9694, 0.6864, 0.8587], ["Nd", 0.908, 0.1163, 0.8236], ["Sc", 0.6674, 0.3982, 0.691], ["Nd", 0.2947, 0.784, 0.761], ["Nd", 0.5667, 0.6618, 0.7518], ["Nd", 0.8973, 0.7735, 0.8147], ["O", 0.1513, 0.9997, 0.8951], ["Sc", 0.2166, 0.5249, 0.6287], ["O", 0.8074, 0.6585, 0.6102], ["O", 0.343, 0.302, 0.8344], ["N", 0.8696, 0.6586, 0.9568], ["O", 0.6239, 0.2981, 0.963], ["N", 0.6376, 0.8693, 0.7162], ["O", 0.0324, 0.5074, 0.9623], ["Sc", 0.9765, 0.9534, 0.8771], ["O", 0.5648, 0.8098, 0.917], ["Nd", 0.6988, 0.7228, 0.9377], ["O", 0.9883, 0.3812, 0.9123], ["O", 0.0316, 0.5107, 0.6138], ["Nd", 0.1183, 0.6382, 0.6955], ["Nd", 0.0056, 0.1774, 0.6354], ["Nd", 0.8938, 0.4679, 0.8411], ["O", 0.3105, 0.1482, 0.9619], ["O", 0.6328, 0.4104, 0.7304], ["N", 0.7335, 0.0115, 0.7263], ["O", 0.1815, 0.3484, 0.6107], ["N", 0.3277, 0.1464, 0.6162], ["O", 0.9661, 0.1259, 0.8875], ["Nd", 0.4606, 0.6934, 0.6847], ["Nd", 0.2497, 0.3364, 0.697], ["Nd", 0.8347, 0.9365, 0.6883], ["O", 0.4835, 0.2416, 0.913], ["O", 0.386, 0.9548, 0.7962], ["N", 0.4338, 0.76, 0.8423], ["Nd", 0.9569, 0.6395, 0.6376], ["Sc", 0.5238, 0.9821, 0.707], ["Nd", 0.6697, 0.1551, 0.6442], ["O", 0.3434, 0.7801, 0.7127], ["O", 0.5055, 0.9822, 0.9631], ["O", 0.4969, 0.9437, 0.662], ["O", 0.2886, 0.1685, 0.719], ["Sc", 0.4866, 0.34, 0.6285], ["N", 0.1589, 0.8416, 0.6661], ["Sc", 0.836, 0.2151, 0.7109], ["Sc", 0.7505, 0.6152, 0.875], ["O", 0.5075, 0.5169, 0.6112], ["O", 0.0625, 0.6376, 0.7398], ["Nd", 0.2421, 0.4302, 0.8105], ["O", 0.85, 0.1424, 0.671], ["O", 0.9698, 0.9859, 0.9612], ["O", 0.5936, 0.5596, 0.9054], ["O", 0.5065, 0.3619, 0.6679], ["Sc", 0.4765, 0.9596, 0.8312], ["Sc", 0.4513, 0.1138, 0.9432], ["O", 0.269, 0.6748, 0.9064], ["Nd", 0.6389, 0.0614, 0.7713], ["N", 0.3473, 0.0154, 0.8511], ["O", 0.0817, 0.9108, 0.7837], ["N", 0.2269, 0.5219, 0.6697], ["Sc", 0.4579, 0.2221, 0.7429], ["Sc", 0.081, 0.3343, 0.8817], ["Nd", 0.841, 0.5356, 0.7551], ["O", 0.6644, 0.2132, 0.6916], ["O", 0.8696, 0.5229, 0.6792], ["O", 0.3267, 0.6603, 0.9616], ["O", 0.6554, 0.3243, 0.6153], ["Sc", 0.1498, 0.9894, 0.6338], ["Sc", 0.5809, 0.7575, 0.8156], ["Sc", 0.3379, 0.8613, 0.6344], ["O", 0.6757, 0.7493, 0.6629], ["O", 0.1987, 0.5353, 0.7754], ["O", 0.9895, 0.9189, 0.7158], ["Nd", 0.4003, 0.3738, 0.9349], ["O", 0.0251, 0.996, 0.8381], ["N", 0.6775, 0.6807, 0.8438], ["O", 0.8204, 0.5242, 0.8027], ["O", 0.6848, 0.421, 0.8583], ["O", 0.5267, 0.5457, 0.9645], ["N", 0.3742, 0.7156, 0.6151], ["O", 0.426, 0.5302, 0.7163], ["O", 0.1193, 0.0974, 0.6684], ["Nd", 0.6688, 0.7501, 0.6198], ["O", 0.4554, 0.2587, 0.7829], ["O", 0.5192, 0.8143, 0.7751], ["N", 0.969, 0.9722, 0.6158], ["O", 0.1589, 0.8284, 0.6114], ["O", 0.6821, 0.0879, 0.8199], ["Nd", 0.9765, 0.1693, 0.9363], ["O", 0.8327, 0.203, 0.9617], ["Sc", 0.043, 0.3601, 0.7581], ["Nd", 0.0681, 0.873, 0.9377], ["Nd", 0.8297, 0.4247, 0.9403], ["Sc", 0.4095, 0.8195, 0.9353], ["O", 0.4854, 0.5641, 0.7968], ["Nd", 0.3524, 0.1923, 0.8746], ["Sc", 0.1671, 0.9931, 0.6967], ["O", 0.8114, 0.1423, 0.6116], ["O", 0.05, 0.2987, 0.7196], ["O", 0.7927, 0.9095, 0.7992], ["O", 0.0529, 0.3721, 0.8427], ["O", 0.8381, 0.3014, 0.7508], ["O", 0.7906, 0.7147, 0.7625], ["Nd", 0.2093, 0.8185, 0.8772], ["Nd", 0.5714, 0.4346, 0.817], ["N", 0.0529, 0.223, 0.7861], ["Nd", 0.2694, 0.0759, 0.8075], ["Nd", 0.4526, 0.6479, 0.8823], ["N", 0.4697, 0.0452, 0.741], ["O", 0.1745, 0.339, 0.9599]]}, "definitions": "The barrier for holes is the channel's valence edge less the insulator's, and that for electrons is the insulator's conduction edge less the channel's. By our own rule, the glass's valence edge passes over one filled level for every 20 anions, which in oxides usually puts it 0.2 to 0.7 eV under the highest, and with nitrogen can put it further. Its conduction edge passes over up to as many empty levels that are spread over fewer than ten atoms.", "run_times": ["r²SCAN and HSE06 on the channel's crystal in our DFT code (4 atoms): 11 s on 16 vCPUs (Intel Xeon).", "melt, quench and vibrations of the glass with PET-MAD, 6 runs (99 atoms): 1,910 to 2,175 s each on 4 vCPUs (AMD EPYC).", "r²SCAN relaxation of the glass in our DFT code, 6 runs (99 atoms): 373 to 821 s each on 16 vCPUs (Intel Xeon).", "levels of the glass in our DFT code, once with HSE06 and twice with dielectric-dependent PBE0, 6 runs (99 atoms): 440 to 670 s each on 16 vCPUs (Intel Xeon).", "melt and quench of the insulator on the channel with PET-MAD, 10 runs (282 atoms): 551 to 1,430 s each on 16 vCPUs (AMD EPYC, Intel Xeon).", "r²SCAN relaxation of the stack in our DFT code, 10 runs (372 atoms): 757 to 1,486 s each on 16 vCPUs (Intel Xeon)."]}